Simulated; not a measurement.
{"material": "amorphous SiO₂/largely crystalline HfO₂ with an oxide layer of 75% Na and 25% In", "family": "dipole layers between amorphous silica and largely crystalline hafnia", "design": {"dopant": "In", "codopant": "Na", "share": 75}, "added_cations_1e14_per_cm2": {"In": 1.81, "Na": 5.44}, "method": "Learned potentials made this structure. NEP89 quenched the two films, and PET-MAD relaxed them, and then, with every mass set to 25 u, melted the middle of the stack at 5000 K, held it at 3200 K for 4.5 ps, cooled it to 1400 K in 9 ps and then to 100 K, and relaxed it. r²SCAN at 500 eV (PAW, Γ point, dipole correction) then relaxed it for up to 12 steps, towards 0.12 eV/Å. Atoms tagged 0 stayed where the potentials put them, and those tagged 2 moved as one body. The undoped stacks' and crystalline oxides' values were calculated beforehand in the DFT code, with the same PAW files. A threshold shift is the vacuum step of a blank, which is the same stack with a layer of HfO₂, less this stack's.", "check_against_measurements": "This method missed its check: for six elements, differences between mean shifts were 0.32 V off, where 0.25 was allowed and predicting no change gives 0.44. That supports a large change's direction, and not its size. The other quantities are unchecked. No measured shift was compared for In. No measured shift was compared for Na.", "limits": "There is no silicon channel, gate metal or fixed charge, and the layer was put at the interface by hand. The potentials have no explicit long-range electrostatics. PET-MAD's energies favour large dipoles more than r²SCAN's do, so it probably exaggerates differences between layers. The slab's free faces can set its gap. The melt's height is fixed by an assumed volume for each oxide, which the added thickness mostly repeats.", "note": "This is one small glass. Its step scatters from glass to glass by 0.6 to 1.2 V, depending on the layer, so only the mean of many is a prediction. A state's shares are as the DFT code divides it among the atoms, and another division would give other shares.", "zero_of_the_shifts": "The blank only adds HfO₂ to HfO₂, which should shift nothing, yet its vacuum step lies 0.26 ± 0.05 V from that of the stack with no layer, for an unknown cause. So the zero of these shifts is unsure by about that much, and those from the blank were mostly more negative than the measured ones.", "threshold_shift_of_all_cells_V": {"mean": -1.382, "standard_error": 0.087, "cells": 126, "mean_from_the_stack_with_no_layer": -1.115}, "r2SCAN": {"vacuum_step_hafnia_less_silica_eV": 0.25, "slab_gap_eV": 3.761, "highest_filled_state_shares": {"O": 0.94, "Si": 0.0, "Hf": 0.06, "In": 0.0, "Na": 0.0}, "lowest_empty_state_shares": {"O": 0.58, "Si": 0.06, "Hf": 0.07, "In": 0.23, "Na": 0.06}, "threshold_shift_V": -0.704, "largest_force_left_eV_per_angstrom": 0.059, "dopants": {"In": {"effective_coordination_number": 4.14, "oxygen_bond_angstrom": 2.086, "share_of_its_oxygens_on_Si": 0.25, "share_of_its_oxygens_on_Hf": 0.62}, "Na": {"effective_coordination_number": 4.76, "oxygen_bond_angstrom": 2.461, "share_of_its_oxygens_on_Si": 0.5, "share_of_its_oxygens_on_Hf": 0.57}}, "Si_O_Si_bridges": 45, "oxygens_on_one_Si": 7, "O_O_bonds": 0}, "structure_from_the_learned_potentials": {"cell_angstrom": [10.5, 10.5, 29.0], "elements": "O O Si Si Si O O O Si O O Si O O Si O Si O Si Si O O O O O Si O Si O O O O Si O Si Si O O Si O O O O Si O O O O O O Si O O Si O O O O O O Si O Si O Si Si O O O Si Si O O O O O O O Hf O O Hf O Hf O Hf Hf O Hf O Hf Hf O O Hf O O O Hf O O O O O O Hf O O Hf O O Hf O O Hf O Hf O Hf O Hf Hf Hf O Hf O Hf O O O Hf O O O O O O O O O Hf O O Hf In Na Na O O O Na In O O O Na Na Na", "tags": "11100011100110011011101000011110000000100010011110101111001111101011100022111121112122111221121122212221122111211111211112212211121212112211111211111111111111", "positions_angstrom": [[4.592, 9.412, 10.879], [9.637, 0.862, 10.885], [0.993, 6.94, 11.441], [5.177, 0.056, 7.154], [10.236, 8.836, 7.54], [8.065, 0.122, 8.853], [2.878, 3.735, 13.433], [2.107, 10.12, 10.64], [6.197, 2.521, 11.823], [1.141, 4.42, 7.934], [4.697, 5.555, 5.974], [1.328, 4.269, 13.235], [5.098, 2.454, 13.061], [2.021, 5.082, 5.569], [1.091, 3.98, 6.367], [2.568, 7.593, 11.161], [4.214, 8.457, 13.999], [6.965, 6.523, 7.117], [9.11, 10.081, 9.993], [4.847, 4.662, 9.792], [1.102, 6.178, 9.82], [5.476, 10.496, 8.717], [7.981, 6.817, 9.483], [4.266, 1.364, 6.755], [8.49, 2.088, 7.125], [3.159, 6.142, 6.099], [2.283, 10.496, 5.784], [5.108, 0.309, 10.242], [1.365, 5.629, 12.413], [1.371, 2.108, 10.575], [5.151, 6.03, 10.618], [9.384, 10.019, 6.744], [2.674, 8.983, 6.297], [4.204, 9.258, 6.875], [2.622, 1.268, 6.767], [8.585, 3.684, 6.781], [8.774, 4.814, 7.961], [2.877, 6.382, 7.687], [2.384, 1.038, 9.914], [6.706, 0.15, 6.548], [2.934, 7.616, 5.416], [1.292, 8.655, 7.129], [0.788, 0.754, 12.943], [8.154, 0.487, 7.275], [1.854, 2.555, 6.189], [8.408, 8.966, 10.993], [3.237, 4.574, 9.542], [5.467, 9.22, 14.697], [5.585, 3.486, 10.647], [9.471, 7.399, 7.347], [4.504, 3.825, 13.748], [7.084, 4.106, 6.19], [7.206, 6.852, 12.011], [0.324, 1.66, 11.75], [6.26, 0.977, 11.194], [4.886, 7.508, 12.873], [10.009, 3.853, 5.934], [5.543, 4.683, 8.337], [3.244, 9.452, 13.064], [9.762, 6.549, 11.305], [8.393, 7.296, 10.978], [5.343, 5.04, 13.054], [3.075, 9.077, 11.45], [2.164, 1.002, 8.327], [5.654, 6.335, 12.116], [2.068, 5.464, 8.75], [7.635, 2.944, 12.377], [3.914, 1.415, 10.236], [4.892, 3.86, 15.313], [8.352, 6.4, 7.98], [6.032, 5.204, 6.864], [10.206, 9.215, 9.121], [9.275, 3.247, 21.94], [1.769, 10.107, 21.321], [9.483, 10.297, 17.868], [7.628, 8.869, 16.68], [0.48, 7.944, 15.275], [1.936, 6.981, 17.518], [3.212, 8.508, 21.77], [9.642, 6.466, 17.467], [9.835, 1.69, 20.028], [0.252, 9.509, 13.919], [9.853, 8.591, 23.584], [5.76, 3.608, 20.508], [1.8, 1.512, 23.246], [2.98, 1.471, 21.583], [5.59, 9.206, 16.81], [4.952, 5.663, 20.568], [5.684, 2.81, 16.891], [4.029, 3.289, 21.736], [8.586, 1.328, 21.735], [0.336, 10.453, 19.548], [1.764, 9.932, 18.19], [6.71, 4.663, 22.48], [5.802, 10.433, 20.685], [7.358, 3.958, 16.965], [9.666, 6.941, 21.699], [7.112, 7.654, 23.511], [5.837, 6.527, 22.559], [0.566, 8.264, 12.384], [9.78, 10.082, 21.445], [1.404, 3.463, 21.446], [1.88, 8.559, 23.4], [6.784, 1.822, 20.871], [8.498, 5.442, 14.611], [0.526, 6.834, 23.16], [1.623, 6.723, 21.461], [5.142, 9.806, 18.801], [8.697, 8.22, 18.288], [2.203, 4.91, 19.573], [1.792, 4.938, 23.469], [3.439, 0.61, 18.346], [6.542, 0.905, 16.632], [3.019, 7.905, 19.882], [8.467, 0.317, 16.17], [7.453, 6.569, 18.536], [8.619, 5.151, 21.701], [10.273, 3.623, 17.779], [0.663, 3.409, 19.525], [3.759, 2.008, 17.032], [1.312, 6.821, 19.37], [2.923, 5.084, 21.76], [0.412, 3.296, 23.14], [7.618, 4.269, 19.988], [8.282, 8.45, 22.106], [9.795, 1.33, 23.428], [2.061, 8.688, 16.447], [10.034, 5.094, 19.954], [1.907, 1.595, 19.576], [7.279, 10.244, 22.104], [5.839, 7.316, 19.54], [9.816, 5.121, 23.481], [1.307, 10.32, 15.408], [5.296, 8.299, 21.322], [7.303, 6.796, 21.122], [7.408, 8.934, 19.742], [3.841, 6.674, 22.821], [4.207, 10.432, 22.008], [3.732, 9.92, 16.62], [10.414, 8.362, 19.409], [8.61, 4.807, 18.29], [4.442, 1.39, 19.993], [5.241, 3.671, 18.608], [0.587, 10.18, 23.034], [8.732, 3.525, 14.056], [0.699, 2.381, 16.066], [6.656, 5.988, 15.927], [5.225, 7.401, 17.562], [3.313, 7.747, 15.097], [0.163, 3.22, 12.44], [3.31, 0.82, 14.727], [10.226, 6.094, 15.5], [8.877, 9.894, 14.416], [9.066, 2.0, 15.342], [0.66, 4.356, 14.703], [3.691, 5.419, 17.818], [7.08, 9.552, 12.98], [10.02, 4.485, 10.169]]}, "structure_after_r2SCAN": {"cell_angstrom": [10.5, 10.5, 29.0], "elements": "O O Si Si Si O O O Si O O Si O O Si O Si O Si Si O O O O O Si O Si O O O O Si O Si Si O O Si O O O O Si O O O O O O Si O O Si O O O O O O Si O Si O Si Si O O O Si Si O O O O O O O Hf O O Hf O Hf O Hf Hf O Hf O Hf Hf O O Hf O O O Hf O O O O O O Hf O O Hf O O Hf O O Hf O Hf O Hf O Hf Hf Hf O Hf O Hf O O O Hf O O O O O O O O O Hf O O Hf In Na Na O O O Na In O O O Na Na Na", "tags": "11100011100110011011101000011110000000100010011110101111001111101011100022111121112122111221121122212221122111211111211112212211121212112211111211111111111111", "positions_angstrom": [[4.54, 9.376, 10.826], [9.58, 0.846, 10.882], [0.919, 6.929, 11.338], [5.177, 0.056, 7.154], [10.236, 8.836, 7.54], [8.065, 0.122, 8.853], [2.764, 3.722, 13.068], [2.06, 10.063, 10.52], [6.12, 2.48, 11.842], [1.141, 4.42, 7.934], [4.697, 5.555, 5.974], [1.203, 4.263, 13.104], [4.961, 2.413, 13.022], [2.021, 5.082, 5.569], [1.091, 3.98, 6.367], [2.526, 7.516, 11.027], [3.986, 8.324, 13.83], [6.965, 6.523, 7.117], [9.094, 10.062, 9.993], [4.822, 4.609, 9.769], [1.018, 6.154, 9.755], [5.476, 10.496, 8.717], [7.92, 6.817, 9.458], [4.266, 1.364, 6.755], [8.49, 2.088, 7.125], [3.159, 6.142, 6.099], [2.283, 10.496, 5.784], [5.063, 0.288, 10.236], [1.24, 5.686, 12.385], [1.315, 2.061, 10.535], [5.141, 5.986, 10.545], [9.384, 10.019, 6.744], [2.674, 8.983, 6.297], [4.204, 9.258, 6.875], [2.622, 1.268, 6.767], [8.585, 3.684, 6.781], [8.774, 4.814, 7.961], [2.877, 6.382, 7.687], [2.348, 1.017, 9.908], [6.706, 0.15, 6.548], [2.934, 7.616, 5.416], [1.292, 8.655, 7.129], [0.708, 0.77, 12.93], [8.154, 0.487, 7.275], [1.854, 2.555, 6.189], [8.345, 8.948, 10.955], [3.21, 4.548, 9.531], [5.24, 9.074, 14.509], [5.552, 3.429, 10.62], [9.471, 7.399, 7.347], [4.3, 3.812, 13.582], [7.084, 4.106, 6.19], [7.123, 6.852, 11.988], [0.258, 1.684, 11.728], [6.211, 0.941, 11.202], [4.712, 7.434, 12.696], [10.009, 3.853, 5.934], [5.543, 4.683, 8.337], [3.08, 9.383, 12.931], [9.675, 6.518, 11.273], [8.323, 7.282, 10.957], [5.29, 4.996, 13.005], [2.994, 9.008, 11.325], [2.164, 1.002, 8.327], [5.586, 6.286, 12.05], [2.068, 5.464, 8.75], [7.489, 2.944, 12.509], [3.872, 1.391, 10.252], [4.464, 3.876, 15.179], [8.352, 6.4, 7.98], [6.032, 5.204, 6.864], [10.206, 9.215, 9.121], [8.774, 2.944, 21.552], [1.268, 9.805, 20.933], [9.095, 9.973, 17.566], [7.245, 8.593, 16.391], [0.175, 7.806, 14.933], [1.446, 6.629, 17.04], [2.71, 8.205, 21.381], [9.415, 6.252, 17.472], [9.372, 1.398, 19.643], [-0.045, 9.427, 13.692], [9.352, 8.289, 23.196], [5.275, 3.305, 20.166], [1.298, 1.21, 22.858], [2.479, 1.169, 21.195], [5.243, 9.036, 16.574], [4.467, 5.353, 20.202], [5.233, 2.568, 16.556], [3.528, 2.987, 21.347], [8.085, 1.026, 21.347], [-0.089, 10.161, 19.209], [1.411, 9.615, 17.895], [6.209, 4.361, 22.092], [5.302, 10.162, 20.342], [6.995, 3.635, 16.447], [9.165, 6.639, 21.31], [6.611, 7.352, 23.123], [5.336, 6.225, 22.171], [0.496, 8.35, 12.093], [9.279, 9.78, 21.056], [0.903, 3.161, 21.058], [1.379, 8.257, 23.011], [6.296, 1.537, 20.505], [8.444, 5.393, 14.83], [0.025, 6.531, 22.771], [1.122, 6.421, 21.073], [4.665, 9.627, 18.47], [8.28, 7.953, 18.014], [1.704, 4.615, 19.165], [1.291, 4.636, 23.081], [2.998, 0.406, 17.972], [6.172, 0.683, 16.369], [2.521, 7.578, 19.49], [8.095, 0.05, 15.906], [7.005, 6.272, 18.092], [8.118, 4.849, 21.312], [9.868, 3.45, 17.368], [0.184, 3.1, 19.138], [3.309, 1.805, 16.627], [0.787, 6.495, 18.965], [2.422, 4.782, 21.372], [-0.09, 2.993, 22.752], [7.131, 3.969, 19.564], [7.781, 8.148, 21.718], [9.294, 1.028, 23.039], [1.739, 8.49, 16.142], [9.521, 4.732, 19.625], [1.446, 1.325, 19.185], [6.778, 9.942, 21.715], [5.364, 6.975, 19.181], [9.315, 4.819, 23.092], [0.966, 10.161, 15.235], [4.795, 7.997, 20.934], [6.808, 6.489, 20.724], [6.918, 8.627, 19.384], [3.34, 6.372, 22.433], [3.706, 10.129, 21.619], [3.382, 9.738, 16.264], [9.997, 8.121, 19.151], [8.171, 4.562, 17.93], [3.971, 1.175, 19.637], [4.839, 3.427, 18.228], [0.086, 9.878, 22.645], [8.145, 3.457, 14.471], [0.478, 2.12, 15.69], [6.33, 5.989, 15.699], [4.782, 7.208, 17.238], [3.044, 7.532, 14.829], [0.108, 3.253, 12.286], [2.853, 0.72, 14.379], [10.31, 5.886, 15.571], [8.557, 9.714, 14.131], [8.82, 1.717, 15.213], [0.739, 4.257, 14.641], [3.195, 5.099, 17.218], [6.764, 9.392, 12.773], [9.926, 4.449, 10.259]]}, "run_times": ["melt and quench of 2 cells with the learned potential PET-MAD, 64 runs (158 atoms): 2,750 to 7,012 s each on 4 vCPUs (AMD EPYC, Intel Xeon).", "r²SCAN relaxation, 126 runs (158 atoms): 117 to 786 s each on 16 vCPUs (AMD EPYC, Intel Xeon).", "HSE06 single point, 4 runs (158 atoms): 365 to 646 s each on 16 vCPUs (AMD EPYC)."]}